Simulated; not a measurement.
{"series": "H₂ through sheets with one metal vacancy", "what_changes": "the sheet", "about": "These values are gathered from the members' own records, and the series may have further members that aren't given here. A pair of members is compared in the methods that have both. The methods disagree on it if two put it in opposite orders, each by more than any stated margin, and it's otherwise too close to tell if one is within that margin. Signs are counted likewise. A percentage is null where the mean size is within the margin. Agreement between methods doesn't show that they're right.", "quantities": [{"quantity": "the lowest unbonded minimum that was found at the opening before any hump of the way through, from above, over the free gas and the empty sheet (negative where it binds), in eV", "methods_and_checks": ["Plane-wave PAW DFT in VASP 6.6.1, on a neutral, free-standing sheet. r²SCAN+rVV10 (in TaS₂ and NbS₂, rev-vdW-DF2) relaxed the minima and paths, which the learned potential PET-MAD-S 1.6 proposed, and the other functionals are single points at its structures. Energies are static, with no zero-point terms. This kind missed four of its five marks against measurements, in r²SCAN+rVV10, one of them only for want of two rates. The barriers out of bilayer silica's cage for Ar, Kr and Xe are 1% under, 11% over and 22% over those that we infer from release temperatures on Ru (Zhong et al., Adv. Funct. Mater. 29, 1806583), so their rise from Ar to Xe is 57% too steep. Ten wells on graphene are 19% deeper in all than values scaled from graphite's, and neon's twice as deep. Three wells' heights are within 4%. Of twelve measured limits on rates through perfect sheets, ten are met, and for two we have no rate. We found no measured barrier for a known vacancy, boundary or hole, so those are unchecked. The search can miss a lower path or minimum. Eight random cases were searched again, harder and from another seed: seven gave the same within 2 meV, and one a top 16% higher. In cells 1.8 times as large, three cases on graphene and h-BN had tops and wells within 7%. The other functionals are at the main one's lattice constant, so part of their spread is strain. In graphene and h-BN, RPBE gains about 0.8 eV for each Å by which the sheet's bonds lengthen in all, which can be most of a low barrier, and rev-vdW-DF2 a third of that. On the chalcogenides that turns the relaxations' noise into up to 0.01 eV, or all of helium's well. "], "members": [{"member": "monolayer 1H-MoSe₂", "r²SCAN+rVV10": -0.035, "HSE06+D3(BJ)": -0.064, "rev-vdW-DF2": -0.045, "RPBE+D3(0)": -0.059}, {"member": "monolayer 1H-MoS₂", "r²SCAN+rVV10": -0.037, "HSE06+D3(BJ)": -0.072, "rev-vdW-DF2": -0.045, "RPBE+D3(0)": -0.056}], "agreement": {"margin": 0.02, "all methods": {"on_each_member's_sign": {"agree": 2, "disagree": 0}, "on_each_pair's_order": {"agree": 0, "disagree": 0, "too_close_to_tell": 1}}, "HSE06+D3(BJ) against r²SCAN+rVV10": {"on_each_member's_sign": {"agree": 2, "disagree": 0}, "on_each_pair's_order": {"agree": 0, "disagree": 0, "too_close_to_tell": 1}, "mean_difference": -0.032, "mean_absolute_difference_as_percent_of_the_mean_size": 88.9, "mean_absolute_difference_in_changes_between_members_as_percent_of_their_mean_size": null}, "rev-vdW-DF2 against r²SCAN+rVV10": {"on_each_member's_sign": {"agree": 2, "disagree": 0}, "on_each_pair's_order": {"agree": 0, "disagree": 0, "too_close_to_tell": 1}, "mean_difference": -0.009, "mean_absolute_difference_as_percent_of_the_mean_size": 25.0, "mean_absolute_difference_in_changes_between_members_as_percent_of_their_mean_size": null}, "RPBE+D3(0) against r²SCAN+rVV10": {"on_each_member's_sign": {"agree": 2, "disagree": 0}, "on_each_pair's_order": {"agree": 0, "disagree": 0, "too_close_to_tell": 1}, "mean_difference": -0.0215, "mean_absolute_difference_as_percent_of_the_mean_size": 59.7, "mean_absolute_difference_in_changes_between_members_as_percent_of_their_mean_size": null}}}]}